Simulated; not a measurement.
{"material": "amorphous SiO₂/largely crystalline HfO₂ with an oxide layer of 75% Yb and 25% Sr", "family": "dipole layers between amorphous silica and largely crystalline hafnia", "design": {"dopant": "Yb", "codopant": "Sr", "share": 25}, "added_cations_1e14_per_cm2": {"Sr": 1.81, "Yb": 5.44}, "method": "Learned potentials made this structure. NEP89 quenched the two films, and PET-MAD relaxed them, and then, with every mass set to 25 u, melted the middle of the stack at 5000 K, held it at 3200 K for 4.5 ps, cooled it to 1400 K in 9 ps and then to 100 K, and relaxed it. r²SCAN in VASP at 420 eV (PAW, Γ point, dipole correction) then relaxed it for up to 12 steps, towards 0.12 eV/Å. Atoms tagged 0 stayed where the potentials put them, and those tagged 2 moved as one body. A threshold shift is the vacuum step of a blank, which is the same stack with a layer of HfO₂, less this stack's. The learned potential is poor for open 4f shells, so it melted Lu in place of Yb, and only the DFT relaxation tells the two apart. There Yb is trivalent, with its 4f electrons held in the core, so their levels are left out of the gap. Our DFT code has no PAW file of Eu, Gd or Yb with 4f in the core, so VASP calculated these cells. The undoped ones are our DFT code's.", "check_against_measurements": "This method missed its check: for six elements, differences between mean shifts were 0.32 V off, where 0.25 was allowed and predicting no change gives 0.44. That supports a large change's direction, and not its size. The other quantities are unchecked. Measured with Sr alone, in other stacks: the most negative of five caps of unknown dose (Kirsch et al., Applied Physics Letters, 2008), whose shifts were 0.25 to 0.6 V in size (Sivasubramani et al., VLSI Symposium 2007). No measured shift was compared for Yb.", "limits": "There is no silicon channel, gate metal or fixed charge, and the layer was put at the interface by hand. The potentials have no explicit long-range electrostatics. PET-MAD's energies favour large dipoles more than r²SCAN's do, so it probably exaggerates differences between layers. The slab's free faces can set its gap. The melt's height is fixed by an assumed volume for each oxide, which the added thickness mostly repeats.", "note": "This is one small glass. Its step scatters from glass to glass by 0.6 to 1.2 V, depending on the layer, so only the mean of many is a prediction. A state's shares are of its weight inside VASP's PAW spheres, and another division would give other shares.", "zero_of_the_shifts": "The blank only adds HfO₂ to HfO₂, which should shift nothing, yet its vacuum step lies 0.26 ± 0.05 V from that of the stack with no layer, for an unknown cause. So the zero of these shifts is unsure by about that much, and those from the blank were mostly more negative than the measured ones.", "threshold_shift_of_all_cells_V": {"mean": -0.468, "standard_error": 0.078, "cells": 127, "mean_from_the_stack_with_no_layer": -0.205}, "r2SCAN": {"vacuum_step_hafnia_less_silica_eV": -0.563, "slab_gap_eV": 3.711, "highest_filled_state_shares": {"O": 0.86, "Si": 0.0, "Hf": 0.07, "Sr": 0.0, "Yb": 0.07}, "lowest_empty_state_shares": {"O": 0.14, "Si": 0.0, "Hf": 0.86, "Sr": 0.0, "Yb": 0.0}, "threshold_shift_V": -0.833, "largest_force_left_eV_per_angstrom": 0.466, "dopants": {"Sr": {"effective_coordination_number": 5.2, "oxygen_bond_angstrom": 2.558, "share_of_its_oxygens_on_Si": 1.0, "share_of_its_oxygens_on_Hf": 0.1}, "Yb": {"effective_coordination_number": 5.38, "oxygen_bond_angstrom": 2.205, "share_of_its_oxygens_on_Si": 0.53, "share_of_its_oxygens_on_Hf": 0.59}}, "Si_O_Si_bridges": 37, "oxygens_on_one_Si": 22, "O_O_bonds": 0}, "structure_from_the_learned_potentials": {"cell_angstrom": [10.5, 10.5, 29.0], "elements": "O O Si O Si O O O O O Si Si O O O O O O O Si O O Si O O O O O Si O O O O Si O Si O Si O O Si O O O Si O O O Si O Si Si Si Si Si O O O O O O O O O Si Si Si Si O Si O Si O O O Hf O O O O O O O Hf Hf O O O O O Hf Hf O O O O O O Hf Hf O O Hf O Hf O O Hf Hf O Hf Hf O O Hf O Hf O O Hf O O O O O O Hf O Hf O O Hf O O O Hf O Hf Hf O O Hf Hf O O Sr Yb Yb O Yb Sr O O O O Yb Yb O O O O Yb O", "tags": "1110110010000111110001001100101010111010100110110100000000110000011111112122121211122221112122111121111112211221122212222121222211221112112221121111111111111111111", "positions_angstrom": [[7.161, 1.654, 13.315], [10.345, 4.167, 9.514], [1.283, 0.722, 9.289], [2.556, 7.418, 8.698], [6.464, 0.516, 14.425], [8.955, 10.48, 17.192], [2.048, 0.667, 7.871], [3.734, 3.728, 5.937], [1.402, 9.645, 9.801], [0.396, 8.59, 7.653], [4.088, 7.032, 8.348], [5.14, 9.681, 6.818], [4.251, 5.845, 7.26], [5.205, 10.25, 13.747], [0.519, 1.374, 16.498], [7.282, 3.959, 12.332], [0.256, 7.312, 9.97], [2.179, 0.929, 13.753], [7.866, 5.01, 7.548], [4.957, 4.532, 6.622], [5.914, 10.472, 8.02], [8.134, 10.494, 9.412], [1.022, 4.642, 8.511], [4.654, 8.32, 7.558], [5.734, 2.052, 11.084], [6.384, 8.743, 10.114], [7.579, 8.41, 7.849], [7.849, 2.363, 8.288], [5.403, 6.831, 16.74], [9.134, 9.117, 5.776], [5.41, 4.125, 15.487], [1.551, 3.405, 7.599], [7.032, 4.464, 9.879], [1.189, 8.236, 9.001], [8.953, 5.883, 11.291], [10.352, 6.676, 11.381], [7.654, 10.003, 14.754], [7.139, 3.821, 8.368], [6.447, 6.378, 11.601], [9.204, 5.132, 5.405], [1.077, 6.708, 13.462], [6.347, 9.361, 5.743], [3.873, 10.435, 6.145], [3.09, 3.065, 12.342], [5.567, 7.574, 10.889], [7.524, 7.031, 5.662], [4.574, 8.212, 11.933], [8.837, 2.791, 16.214], [2.306, 0.413, 6.287], [2.011, 1.648, 10.36], [7.704, 5.474, 6.0], [7.001, 9.549, 8.843], [0.225, 5.644, 5.793], [2.143, 3.384, 6.057], [7.676, 8.526, 6.224], [5.615, 3.677, 7.839], [6.231, 4.824, 5.593], [2.024, 1.841, 5.554], [4.852, 6.646, 9.708], [10.262, 1.275, 9.094], [0.423, 7.21, 5.337], [0.58, 5.734, 7.387], [1.295, 9.807, 5.622], [1.266, 4.502, 5.228], [0.193, 8.676, 6.062], [7.511, 5.198, 11.272], [7.102, 2.336, 11.836], [8.705, 1.499, 9.412], [10.468, 7.695, 12.677], [9.491, 1.56, 17.041], [2.269, 4.799, 9.587], [2.163, 2.635, 13.649], [9.195, 6.96, 21.937], [0.677, 9.012, 15.644], [7.445, 9.713, 23.71], [5.698, 8.424, 23.331], [8.38, 5.205, 14.974], [2.2, 4.44, 21.747], [5.575, 0.125, 18.368], [3.949, 2.03, 23.769], [2.174, 0.017, 18.35], [2.787, 3.159, 18.084], [6.182, 5.764, 17.671], [9.202, 3.182, 23.335], [0.447, 0.596, 22.236], [5.703, 4.432, 21.75], [0.451, 2.03, 23.764], [0.686, 3.084, 13.212], [3.938, 9.051, 19.781], [0.779, 3.227, 19.833], [9.196, 8.425, 23.329], [9.277, 3.633, 19.769], [3.943, 9.714, 23.705], [7.447, 7.273, 23.757], [7.241, 3.178, 19.962], [10.461, 8.39, 19.401], [4.073, 5.513, 19.969], [5.361, 3.154, 18.252], [7.447, 5.841, 22.231], [5.826, 1.754, 19.573], [9.353, 1.892, 18.657], [3.855, 6.409, 16.396], [5.982, 9.091, 19.64], [0.635, 0.381, 20.177], [2.023, 7.199, 16.208], [3.944, 7.275, 23.757], [3.947, 4.47, 23.703], [1.826, 9.064, 19.712], [3.889, 9.614, 17.59], [0.443, 9.716, 23.701], [3.946, 5.844, 22.231], [1.842, 0.218, 15.584], [5.371, 8.148, 17.795], [7.451, 2.028, 23.772], [3.948, 0.596, 22.243], [0.449, 4.471, 23.698], [9.721, 5.236, 16.295], [5.701, 9.683, 21.752], [2.198, 6.963, 21.933], [5.702, 3.179, 23.337], [2.2, 1.711, 21.949], [7.557, 5.832, 20.127], [5.697, 6.957, 21.94], [2.375, 8.031, 18.042], [2.195, 9.686, 21.747], [9.2, 4.436, 21.747], [2.2, 3.182, 23.333], [5.7, 1.707, 21.956], [4.291, 2.83, 16.373], [9.185, 7.087, 17.054], [9.198, 1.711, 21.951], [7.449, 0.594, 22.244], [9.116, 4.806, 18.222], [7.823, 8.387, 19.323], [7.25, 0.356, 20.174], [2.196, 8.427, 23.326], [0.2, 5.791, 20.104], [5.895, 4.848, 19.375], [0.446, 5.846, 22.225], [7.452, 4.469, 23.705], [9.191, 9.686, 21.75], [9.155, 6.816, 19.104], [2.108, 1.814, 19.36], [0.448, 7.275, 23.753], [3.928, 1.43, 20.194], [3.846, 0.56, 11.82], [1.096, 3.524, 11.172], [9.186, 10.181, 19.408], [3.28, 8.994, 15.739], [2.041, 4.985, 19.112], [4.356, 4.047, 10.482], [0.512, 6.187, 14.882], [8.447, 2.084, 10.915], [2.512, 7.258, 13.907], [1.014, 5.691, 12.094], [9.027, 8.877, 15.814], [4.558, 8.21, 14.11], [6.006, 1.599, 15.557], [2.759, 3.081, 15.079], [6.024, 7.396, 15.364], [3.576, 0.848, 16.481], [7.231, 3.469, 14.87], [1.176, 5.668, 17.276]]}, "structure_after_r2SCAN": {"cell_angstrom": [10.5, 10.5, 29.0], "elements": "O O Si O Si O O O O O Si Si O O O O O O O Si O O Si O O O O O Si O O O O Si O Si O Si O O Si O O O Si O O O Si O Si Si Si Si Si O O O O O O O O O Si Si Si Si O Si O Si O O O Hf O O O O O O O Hf Hf O O O O O Hf Hf O O O O O O Hf Hf O O Hf O Hf O O Hf Hf O Hf Hf O O Hf O Hf O O Hf O O O O O O Hf O Hf O O Hf O O O Hf O Hf Hf O O Hf Hf O O Sr Yb Yb O Yb Sr O O O O Yb Yb O O O O Yb O", "tags": "1110110010000111110001001100101010111010100110110100000000110000011111112122121211122221112122111121111112211221122212222121222211221112112221121111111111111111111", "positions_angstrom": [[7.228, 1.698, 13.219], [10.335, 4.163, 9.498], [1.277, 0.713, 9.285], [2.556, 7.418, 8.698], [6.554, 0.611, 14.359], [9.261, 10.641, 16.897], [2.048, 0.667, 7.871], [3.734, 3.728, 5.937], [1.399, 9.641, 9.803], [0.396, 8.59, 7.653], [4.088, 7.032, 8.348], [5.14, 9.681, 6.818], [4.251, 5.845, 7.26], [5.276, 10.336, 13.729], [0.857, 1.685, 16.763], [7.325, 3.984, 12.286], [0.216, 7.3, 9.892], [2.217, 1.058, 13.821], [7.866, 5.01, 7.548], [4.957, 4.532, 6.622], [5.914, 10.472, 8.02], [8.135, 10.496, 9.407], [1.022, 4.642, 8.511], [4.654, 8.32, 7.558], [5.747, 2.102, 11.025], [6.402, 8.745, 10.11], [7.579, 8.41, 7.849], [7.849, 2.363, 8.288], [5.61, 7.012, 16.508], [9.134, 9.117, 5.776], [5.539, 4.264, 15.157], [1.551, 3.405, 7.599], [7.026, 4.489, 9.864], [1.189, 8.236, 9.001], [8.955, 5.918, 11.251], [10.338, 6.723, 11.323], [7.771, 10.13, 14.647], [7.139, 3.821, 8.368], [6.454, 6.404, 11.585], [9.204, 5.132, 5.405], [1.129, 6.878, 13.334], [6.347, 9.361, 5.743], [3.873, 10.435, 6.145], [3.063, 3.113, 12.279], [5.57, 7.596, 10.882], [7.524, 7.031, 5.662], [4.597, 8.266, 11.92], [9.157, 2.939, 15.982], [2.306, 0.413, 6.287], [1.961, 1.655, 10.37], [7.704, 5.474, 6.0], [7.001, 9.549, 8.843], [0.225, 5.644, 5.793], [2.143, 3.384, 6.057], [7.676, 8.526, 6.224], [5.615, 3.677, 7.839], [6.231, 4.824, 5.593], [2.024, 1.841, 5.554], [4.851, 6.664, 9.711], [10.262, 1.249, 9.03], [0.423, 7.21, 5.337], [0.58, 5.734, 7.387], [1.295, 9.807, 5.622], [1.266, 4.502, 5.228], [0.193, 8.676, 6.062], [7.519, 5.234, 11.243], [7.128, 2.373, 11.76], [8.722, 1.492, 9.382], [10.482, 7.821, 12.545], [9.704, 1.74, 16.919], [2.263, 4.809, 9.58], [2.184, 2.746, 13.639], [9.313, 7.163, 21.633], [0.793, 9.133, 15.565], [7.564, 9.916, 23.406], [5.816, 8.627, 23.027], [8.545, 5.28, 14.771], [2.318, 4.643, 21.443], [5.786, 0.231, 18.119], [4.068, 2.233, 23.465], [2.202, -0.084, 17.96], [3.02, 3.481, 17.783], [6.266, 5.856, 17.405], [9.32, 3.384, 23.031], [0.565, 0.799, 21.932], [5.822, 4.635, 21.446], [0.569, 2.233, 23.46], [0.687, 3.163, 13.213], [4.089, 9.246, 19.519], [0.915, 3.32, 19.377], [9.314, 8.628, 23.025], [9.41, 3.76, 19.541], [4.061, 9.917, 23.401], [7.565, 7.475, 23.453], [7.348, 3.345, 19.738], [10.596, 8.502, 19.185], [4.226, 5.712, 19.726], [5.542, 3.304, 17.99], [7.565, 6.044, 21.927], [5.923, 1.893, 19.295], [9.309, 2.006, 18.488], [4.08, 6.74, 15.938], [6.167, 9.233, 19.426], [0.8, 0.541, 19.85], [2.121, 7.334, 16.068], [4.063, 7.477, 23.453], [4.066, 4.672, 23.398], [1.95, 9.155, 19.478], [4.088, 9.757, 17.457], [0.561, 9.918, 23.397], [4.064, 6.046, 21.927], [1.954, 0.305, 15.645], [5.518, 8.26, 17.621], [7.57, 2.231, 23.468], [4.066, 0.799, 21.939], [0.567, 4.674, 23.394], [9.875, 5.297, 16.106], [5.819, 9.886, 21.448], [2.316, 7.165, 21.629], [5.82, 3.381, 23.033], [2.318, 1.913, 21.644], [7.637, 6.043, 19.853], [5.815, 7.159, 21.636], [2.553, 7.96, 17.925], [2.313, 9.889, 21.443], [9.318, 4.638, 21.443], [2.318, 3.385, 23.029], [5.819, 1.91, 21.651], [4.444, 3.043, 16.17], [9.325, 7.169, 16.865], [9.316, 1.914, 21.647], [7.567, 0.796, 21.94], [9.203, 4.922, 18.011], [7.98, 8.558, 19.018], [7.384, 0.516, 19.911], [2.314, 8.629, 23.022], [0.318, 5.912, 19.836], [6.027, 4.988, 19.143], [0.565, 6.048, 21.921], [7.57, 4.672, 23.401], [9.31, 9.888, 21.446], [9.278, 6.953, 18.866], [2.162, 1.943, 18.668], [0.566, 7.478, 23.449], [3.97, 1.554, 19.76], [3.843, 0.619, 11.858], [1.08, 3.55, 11.166], [9.336, 10.315, 19.164], [3.358, 9.227, 15.631], [2.19, 5.164, 18.872], [4.362, 4.099, 10.492], [0.56, 6.387, 14.745], [8.48, 2.112, 10.866], [2.549, 7.459, 13.75], [1.025, 5.776, 12.035], [9.109, 8.919, 15.629], [4.632, 8.268, 14.082], [6.14, 1.733, 15.471], [2.85, 3.312, 14.978], [6.338, 7.647, 15.214], [3.672, 1.099, 16.502], [7.389, 3.564, 14.691], [1.323, 5.747, 17.012]]}, "run_times": ["melt and quench of 2 cells with the learned potential PET-MAD, 64 runs (163 atoms): 2,283 to 5,986 s each on 4 vCPUs (AMD EPYC, Intel Xeon).", "r²SCAN relaxation in VASP, 127 runs (163 atoms): 1,312 to 5,011 s each on 16 vCPUs (AMD EPYC, Intel Xeon).", "HSE06 single point in VASP, 4 runs (163 atoms): 970 to 1,998 s each on 16 vCPUs (AMD EPYC)."]}